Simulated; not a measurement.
{"formula": "Cs4U3Si4O17", "space_group": "Cm", "property": "Bader charges", "method": {"name": "r²SCAN+U (U = 1 eV on uranium), with Bader's analysis of the density", "program": "our DFT code", "known_error": "In our tests on over 100 crystals, our DFT code's and VASP's mean charges of an element differed by 0.01 e in the median, and by about 0.3 e at most, in perchlorates, where our DFT code's match a calculation with all the electrons."}, "notes": ["Sites are numbered by element in the order of the structure's list, and are given only where an element's atoms differ by 0.05 e or more.", "A Bader charge is not an oxidation state: in a salt it's usually smaller, and in an alloy it also counts how the atoms share the space.", "Our own script averages the atoms' charges, and gives any maximum of the density on a bond between two like atoms of a non-metal or metalloid to those atoms.", "The values leave out spin–orbit coupling.", "The remaining notes are on the crystal's structure and ground state.", "The ground state's moments on uranium are the spins alone, without the orbital moments that spin–orbit coupling brings. The real moments on uranium, and their order, may be quite different, or they may vanish.", "In our tests on UO₂, CeO₂ and CeF₃, the gap in r²SCAN+U was about 1 to 3 eV too narrow (against the measured gaps in Chen and Kaltsoyannis, J. Phys. Chem. C 126, 11426, 2022; Lukens et al., Chemical Science, 2023; and Itoh et al., Journal of Luminescence, 2009).", "With spin–orbit coupling a gap in r²SCAN+U is usually too narrow, so it needn't be nearer the real one than the gap without.", "r²SCAN+U can choose the wrong magnetic order, or give one to a crystal that really has none.", "With a U, an order of the f orbitals can distort a crystal far more than it really does."], "caution": "The crystal's structure or ground state is in some doubt; see the notes after the results.", "values": {"mean_charges_e": {"Cs": 0.89, "U": 2.85, "Si": 3.32, "O": -1.49}, "charges_of_unlike_sites_e": {"U1": 2.92, "U2": 2.91, "U3": 2.72, "O1": -1.71, "O2": -1.71, "O3": -1.16, "O4": -1.2, "O5": -1.18, "O6": -1.52, "O7": -1.55, "O8": -1.53, "O9": -1.52, "O10": -1.55, "O11": -1.53}, "mean_basin_volumes_Å3": {"Cs": 36.1, "U": 16.3, "Si": 2.8, "O": 17.2}}, "structure": {"cell": {"a": 11.616, "b": 7.567, "c": 11.966, "beta": 107.44}, "sites": [["Cs", "2a", 0, 0, 0], ["Cs", "2a", 0.0304, 0, 0.5941], ["Cs", "2a", 0.3283, 0, 0.4366], ["Cs", "2a", 0.3634, 0, 0.0348], ["U", "2a", 0.6297, 0, 0.8283], ["U", "2a", 0.6808, 0, 0.5176], ["U", "2a", 0.7306, 0, 0.204], ["Si", "4b", 0.019, 0.2068, 0.2846], ["Si", "4b", 0.3406, 0.2058, 0.7505], ["O", "2a", 0.0639, 0, 0.3053], ["O", "2a", 0.2934, 0, 0.7332], ["O", "2a", 0.587, 0, 0.6443], ["O", "2a", 0.6737, 0, 0.003], ["O", "2a", 0.7751, 0, 0.4028], ["O", "4b", 0.0564, 0.2982, 0.4136], ["O", "4b", 0.0893, 0.2963, 0.2003], ["O", "4b", 0.2721, 0.2998, 0.8352], ["O", "4b", 0.3034, 0.2957, 0.6217], ["O", "4b", 0.3742, 0.2915, 0.2213], ["O", "4b", 0.4858, 0.2043, 0.813]], "relaxed_in": "r²SCAN+U (U = 1 eV on uranium)", "starting_structure": "a measured one from the Crystallography Open Database"}, "ground_state": {"method": "r²SCAN+U", "program": "our DFT code", "energy_above_hull_meV_per_atom": 0, "magnetic_order": "ferromagnetic", "kind_of_order_is_decided_in_this_method": false}, "notes_on_the_results": {"notes": ["The remaining notes are on the crystal's structure and ground state.", "The crystal's relaxation began in space group C2/m with 28 atoms in the primitive cell, and didn't keep that symmetry.", "The magnetic order is undecided, since an order that lay near or below parallel spins in rougher runs has no final run on this structure."]}, "run_times": {"this_property": ["Our DFT code, r²SCAN+U single point with Bader charges (28 atoms, 100 k-points, spin-polarised): 4.0 min on 16 vCPUs (Intel Xeon)."]}}